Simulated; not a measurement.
{"formula": "Sc2O3", "space_group": "Ia-3", "property": "relaxed structure and ground state", "method": {"name": "vdW-DF2", "program": "VASP 6.6.1", "in_general": "The crystal is relaxed with density functional theory in VASP, a plane-wave PAW code, using vdW-DF2, a nonlocal van der Waals functional, with spin. DFT starts from a learned potential's guess (PET-MAD or PET-OMat) where that lies near the starting structure, and from the starting structure too where the guess goes far. A few collinear magnetic orders are tried wherever a moment survives, and the relaxation keeps the starting symmetry unless such an order lowers it. All this is at 0 K, for perfectly ordered crystals, without zero-point energy, spin–orbit coupling or a Hubbard U. VASP gives the energies, forces and stresses, and our own optimiser moves the atoms and the cell, with the stress corrected for the finite cutoff."}, "values": {"volume_Å3_per_atom": 12.57, "density_g_per_cm3": 3.64, "formation_energy_eV_per_atom": -3.91, "band_gap_eV": 3.8, "least_direct_gap_eV": 3.8, "magnetic_order": "none"}, "structure": {"cell": {"a": 10.018}, "sites": [["Sc", "8a", 0, 0, 0], ["Sc", "24d", 0.2847, 0, 0.25], ["O", "48e", 0.0955, 0.1419, 0.6309]], "relaxed_in": "vdW-DF2", "starting_structure": "a measured one from the Crystallography Open Database", "before_relaxation": {"space_group": "Ia-3", "cell": {"a": 9.835}, "sites": [["Sc", "8a", 0, 0, 0], ["Sc", "24d", 0.2849, 0, 0.25], ["O", "48e", 0.0954, 0.1412, 0.6313]]}}, "measured": ["Measured at an unlisted temperature: a = 9.835 Å (Crystal Growth & Design, 2010; COD 4501808). The relaxed volume is 5.7% larger. In the measured cell, the relaxed fractional coordinates put every atom within 0.01 Å of its measured place."], "notes_on_the_results": {"notes": ["Relaxed Sc₂O₃: space group Ia-3, 40 atoms in the primitive cell, 12.57 Å³ per atom, 3.64 g/cm³", "Neighbours: Sc1 has 6 O at 2.16 Å [ScO₆ octahedron, angles 81 to 99°]. Sc2 has 6 O (2 at 2.11, 2 at 2.16 and 2 at 2.21 Å). O has 4 Sc (1 at 2.11, 2 at 2.16 and 1 at 2.21 Å). The shortest Sc–Sc distance is 3.31 Å.", "Formation energy: −3.910 eV per atom, from hcp Sc (space group P6_3/mmc) and O₂ molecules.", "Magnetism: no moments survive from a start with parallel spins.", "Band gap (vdW-DF2): 3.80 eV, direct, at Γ."]}, "run_times": {"this_calculation": ["The learned potential PET-MAD, first guess at the structure, which DFT may not use (40 atoms): 12 s on 4 vCPUs (AMD EPYC).", "VASP, vdW-DF2 single point, 2 runs (40 atoms): 4.5 min (4×4×4 k-mesh) and 5.3 min (3×3×3 k-mesh, spin-polarised, light settings) on 32 vCPUs (AMD EPYC).", "The learned potential PET-OMat, finite-difference Hessian to precondition DFT's relaxation (40 atoms): 12 s on 4 vCPUs (AMD EPYC).", "VASP, vdW-DF2 relaxation (40 atoms, 3×3×3 k-mesh, 4 steps): 10 min on 32 vCPUs (AMD EPYC).", "VASP, vdW-DF2 single point with band energies (40 atoms, 3×3×3 k-mesh, bands at 27 k-points): 10 min on 32 vCPUs (AMD EPYC).", "Together these used 16 vCPU-hours."]}}